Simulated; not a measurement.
{"formula": "Ti2FeGe2", "space_group": "C2/m", "property": "plasma frequency and Fermi velocity", "method": {"name": "r²SCAN", "program": "The DFT code and BoltzTraP2 26.3.1", "known_error": "In our tests on 28 metals, its plasma frequencies missed the measured ones by 13% in the median and were mostly too high, most of all in the magnets Fe and FeSn, at 1.7 and 2.6 times the measured."}, "notes": ["BoltzTraP2 interpolated the bands from 2926 irreducible k-points. The sums over the Fermi surface are at 300 K, without spin–orbit coupling, averaged over magnetic domains. The plasma frequency is Drude's, unscreened. All electrons are taken to have one mean free path λ, which isn't calculated. Correlations that make electrons heavier are left out.", "These are the figures of the magnetic order that is given, and can change much with that order.", "The remaining notes are on the crystal's structure and ground state.", "r²SCAN puts the magnetic metals Cr, Fe and Co too low in energy beside many of their compounds, so one that has been made can seem unstable, most of all where that element is among its competing phases.", "r²SCAN can give a metal moments that are too large, or that the real one lacks, and can choose the wrong order."], "caution": "The crystal's structure or ground state is in some doubt; see the notes after the results.", "structure": {"cell": {"a": 9.608, "b": 3.854, "c": 9.207, "beta": 117.35}, "sites": [["Ti", "4i", 0.0154, 0, 0.3353], ["Ti", "4i", 0.1779, 0, 0.0965], ["Fe", "4i", 0.2885, 0, 0.6339], ["Ge", "4i", 0.355, 0, 0.4121], ["Ge", "4i", 0.469, 0, 0.1199]], "relaxed_in": "r²SCAN", "starting_structure": "a calculated one from the Alexandria database"}, "values": {"plasma_frequency_eV": 1.99, "rms_fermi_velocity_1e5_m_per_s": 2.17, "resistivity_times_mean_free_path_1e-16_ohm_m2": 29.4, "lowest_plasma_frequency_eV": 1.78, "highest_plasma_frequency_eV": 2.1, "resistivity_times_mean_free_path_along_best_axis_1e-16_ohm_m2": 26.6, "resistivity_times_mean_free_path_along_worst_axis_1e-16_ohm_m2": 35.5}, "ground_state": {"method": "r²SCAN", "program": "dft", "energy_above_hull_meV_per_atom": 102, "magnetic_order": "antiferromagnetic"}, "notes_on_the_results": {"notes": ["The plasma frequency is 2.10 eV along b, 2.06 at 2° from [10−1] and 1.78 along [101], with a root mean square of 1.99. On their own k-mesh, these sums have 0.49 states per eV and atom at the Fermi level.", "The resistivity times λ is 26.6 × 10⁻¹⁶ Ω m² at 10° from [10−1], 27.6 along b and 35.5 at 7° from [101], with a harmonic mean of 29.4.", "The remaining notes are on the crystal's structure and ground state.", "In its magnetic order, a distortion strains the crystal by up to 0.3% and shifts atoms by up to 0.01 Å, which is averaged out in the structure that is given."]}, "run_times": {"this_property": ["r²SCAN single point with band energies, 13 runs (20 atoms, 350 k-points, spin-polarised): from 1.9 min (bands at 487 k-points) to 6.6 min (bands at 136 k-points) on 16 vCPUs, summing to 41 min.", "BoltzTraP2, band interpolation and Boltzmann transport, 4 runs (20 atoms, 16 bands): from 3 s (136 irreducible k-points) to 40 s (2,926 irreducible k-points) on 4 vCPUs (AMD EPYC), summing to 52 s.", "Together these used 11 vCPU-hours."]}}